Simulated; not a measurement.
{"material": "amorphous SiO₂/largely crystalline HfO₂ with an oxide layer of 75% Al and 25% Po", "family": "dipole layers between amorphous silica and largely crystalline hafnia", "design": {"dopant": "Po", "codopant": "Al", "share": 75}, "added_cations_1e14_per_cm2": {"Al": 5.44, "Po": 1.81}, "method": "Learned potentials made this structure. NEP89 quenched the two films, and PET-MAD relaxed them, and then, with every mass set to 25 u, melted the middle of the stack at 5000 K, held it at 3200 K for 4.5 ps, cooled it to 1400 K in 9 ps and then to 100 K, and relaxed it. r²SCAN at 500 eV (PAW, Γ point, dipole correction) then relaxed it for up to 12 steps, towards 0.12 eV/Å. Atoms tagged 0 stayed where the potentials put them, and those tagged 2 moved as one body. The undoped stacks' and crystalline oxides' values were calculated beforehand in the DFT code, with the same PAW files. A threshold shift is the vacuum step of a blank, which is the same stack with a layer of HfO₂, less this stack's.", "check_against_measurements": "This method missed its check: for six elements, differences between mean shifts were 0.32 V off, where 0.25 was allowed and predicting no change gives 0.44. That supports a large change's direction, and not its size. The other quantities are unchecked. Measured with Al alone, in other stacks: +40 mV for each 10¹⁴/cm² (Suarez-Segovia et al., IEEE Electron Device Letters), and +0.12 V for 0.56 nm of its oxide (Zheng et al., IEEE Transactions on Electron Devices, 2022). No measured shift was compared for Po.", "limits": "There is no silicon channel, gate metal or fixed charge, and the layer was put at the interface by hand. The potentials have no explicit long-range electrostatics. PET-MAD's energies favour large dipoles more than r²SCAN's do, so it probably exaggerates differences between layers. The slab's free faces can set its gap. The melt's height is fixed by an assumed volume for each oxide, which the added thickness mostly repeats.", "note": "This is one small glass. Its step scatters from glass to glass by 0.6 to 1.2 V, depending on the layer, so only the mean of many is a prediction. A state's shares are as the DFT code divides it among the atoms, and another division would give other shares.", "zero_of_the_shifts": "The blank only adds HfO₂ to HfO₂, which should shift nothing, yet its vacuum step lies 0.26 ± 0.05 V from that of the stack with no layer, for an unknown cause. So the zero of these shifts is unsure by about that much, and those from the blank were mostly more negative than the measured ones.", "threshold_shift_of_all_cells_V": {"mean": -0.368, "standard_error": 0.079, "cells": 126, "mean_from_the_stack_with_no_layer": -0.106}, "r2SCAN": {"vacuum_step_hafnia_less_silica_eV": -1.521, "slab_gap_eV": 3.841, "highest_filled_state_shares": {"Si": 0.0, "O": 0.95, "Hf": 0.04, "Al": 0.0, "Po": 0.0}, "lowest_empty_state_shares": {"Si": 0.0, "O": 0.4, "Hf": 0.6, "Al": 0.0, "Po": 0.0}, "threshold_shift_V": -0.173, "largest_force_left_eV_per_angstrom": 0.395, "dopants": {"Al": {"effective_coordination_number": 4.32, "oxygen_bond_angstrom": 1.821, "share_of_its_oxygens_on_Si": 0.4, "share_of_its_oxygens_on_Hf": 0.65}, "Po": {"effective_coordination_number": 4.38, "oxygen_bond_angstrom": 2.127, "share_of_its_oxygens_on_Si": 0.67, "share_of_its_oxygens_on_Hf": 0.33}}, "Si_O_Si_bridges": 38, "oxygens_on_one_Si": 20, "O_O_bonds": 0}, "structure_from_the_learned_potentials": {"cell_angstrom": [10.5, 10.5, 29.0], "elements": "Si O O O O O Si O O O O O Si Si O Si O O O Si O O O Si O Si Si Si O O Si Si O Si Si Si O O O Si Si O Si O O Si O O O O O Si O Si O O O O Si O Si O Si O O O O O O O O O O O O O O O Hf Hf O O O O O Hf Hf Hf Hf O O O O O O O Hf O Hf Hf O Hf O Hf Hf O O O O O Hf O O O O O O Hf O O O Hf O O Hf Hf O Hf O O Hf O Hf Hf O Hf O O O O O O Hf Hf O O Al Al Al O Al O O O O O Al Po Po O O O O Al O", "tags": "110111110011111110000100100001110110001000001000001010101010001011100111111222121221212111212211212222212221112112122112121111122212212211122211111111111111111111111", "positions_angstrom": [[9.823, 3.346, 11.147], [5.86, 8.077, 11.959], [5.498, 1.942, 7.918], [8.26, 7.468, 13.118], [2.344, 3.885, 13.796], [3.804, 7.655, 10.111], [3.342, 6.156, 9.763], [0.225, 3.857, 15.264], [8.62, 5.064, 6.818], [3.021, 6.167, 8.124], [2.657, 5.182, 16.077], [8.209, 3.077, 11.274], [4.955, 8.595, 10.721], [6.926, 2.38, 12.003], [10.1, 7.069, 11.412], [4.473, 9.219, 15.693], [4.514, 5.24, 10.482], [2.45, 4.68, 5.915], [6.457, 4.384, 8.147], [3.416, 8.642, 6.379], [3.221, 0.674, 7.558], [8.202, 5.959, 9.37], [1.993, 8.897, 7.175], [6.089, 3.212, 7.095], [9.157, 0.023, 14.839], [8.752, 9.887, 7.44], [2.376, 6.126, 6.609], [6.188, 8.374, 7.93], [5.011, 3.895, 6.092], [3.833, 1.751, 10.025], [0.225, 10.064, 14.671], [4.474, 1.016, 11.332], [9.232, 0.253, 6.14], [0.489, 6.175, 10.35], [10.398, 9.866, 17.544], [0.744, 7.982, 7.701], [3.233, 3.182, 7.91], [9.786, 8.64, 7.612], [0.687, 7.303, 9.181], [7.53, 5.58, 7.934], [8.826, 3.444, 6.719], [0.48, 1.343, 7.758], [0.002, 1.269, 6.198], [3.533, 9.895, 5.348], [2.036, 5.788, 10.65], [3.462, 3.5, 6.311], [7.404, 2.807, 6.248], [4.726, 8.61, 7.312], [8.807, 0.345, 8.759], [3.287, 2.171, 5.404], [6.814, 5.74, 11.938], [3.953, 1.818, 8.459], [10.441, 3.411, 12.652], [2.821, 0.724, 5.951], [0.31, 8.718, 13.817], [9.991, 2.781, 5.791], [6.121, 1.164, 11.274], [9.069, 2.975, 8.261], [5.34, 4.978, 11.862], [6.768, 6.92, 7.512], [9.789, 1.638, 8.818], [0.836, 6.633, 6.771], [0.765, 4.316, 13.789], [7.237, 9.408, 7.266], [7.349, 1.81, 13.452], [10.33, 2.038, 10.29], [10.279, 4.702, 10.356], [3.229, 7.18, 5.698], [1.272, 0.677, 5.437], [2.287, 2.381, 16.713], [5.705, 3.448, 12.036], [6.118, 8.646, 9.526], [6.483, 1.891, 20.045], [9.124, 5.387, 20.011], [9.152, 1.93, 20.061], [10.103, 5.422, 23.602], [2.046, 5.428, 23.642], [7.614, 3.68, 21.834], [5.214, 0.302, 19.433], [0.898, 0.172, 23.222], [0.824, 9.762, 18.909], [10.14, 3.671, 21.645], [2.047, 8.921, 23.642], [9.671, 0.743, 17.976], [4.847, 5.434, 23.583], [9.699, 7.06, 18.94], [3.478, 8.926, 22.107], [10.235, 3.722, 19.406], [2.902, 1.602, 14.438], [5.676, 8.752, 19.036], [4.849, 1.933, 23.585], [1.114, 7.147, 18.926], [10.14, 7.174, 21.646], [4.888, 7.178, 21.625], [1.146, 2.068, 19.579], [3.936, 6.64, 18.563], [8.731, 5.429, 22.13], [3.752, 1.92, 19.91], [8.73, 1.93, 22.129], [0.898, 7.174, 23.224], [7.616, 7.181, 21.834], [6.138, 0.182, 23.217], [4.847, 8.931, 23.581], [7.822, 5.264, 16.832], [0.899, 3.673, 23.224], [2.36, 0.174, 21.824], [4.887, 3.677, 21.629], [3.842, 3.929, 18.375], [6.017, 5.291, 20.107], [7.43, 3.843, 15.381], [6.14, 3.68, 23.217], [9.138, 3.378, 17.823], [7.207, 6.805, 18.14], [7.287, 5.431, 23.646], [5.189, 1.551, 17.783], [2.362, 3.677, 21.827], [10.103, 8.93, 23.601], [5.754, 2.864, 16.315], [5.991, 9.421, 16.246], [2.049, 1.923, 23.641], [9.295, 8.666, 17.457], [6.14, 7.181, 23.214], [9.577, 5.926, 17.313], [4.435, 2.945, 14.842], [2.747, 8.208, 18.6], [6.236, 7.009, 13.924], [3.514, 9.322, 20.022], [3.479, 1.926, 22.11], [7.29, 1.933, 23.652], [7.612, 0.183, 21.835], [5.373, 3.494, 19.594], [7.287, 8.933, 23.647], [3.478, 5.429, 22.109], [7.224, 8.838, 17.6], [2.359, 7.176, 21.822], [8.73, 8.932, 22.128], [8.331, 8.344, 19.942], [3.435, 8.849, 16.876], [7.202, 10.497, 18.659], [4.886, 0.18, 21.628], [10.107, 1.923, 23.598], [10.138, 0.17, 21.642], [6.44, 7.166, 19.97], [7.852, 1.857, 18.402], [5.127, 4.985, 16.156], [1.309, 4.181, 18.293], [2.537, 2.637, 18.545], [10.07, 7.299, 13.247], [3.804, 4.628, 14.728], [4.747, 5.499, 13.334], [0.06, 0.711, 19.747], [7.4, 1.515, 16.334], [3.66, 1.462, 12.609], [3.94, 0.087, 15.033], [1.094, 0.807, 14.115], [7.304, 6.692, 15.49], [1.425, 3.954, 16.542], [8.757, 2.11, 14.912], [7.871, 7.305, 11.021], [4.715, 8.018, 14.607], [6.692, 3.733, 17.996], [0.778, 9.816, 16.212], [4.218, 9.951, 11.026], [3.882, 5.392, 17.376], [0.437, 5.859, 13.591]]}, "structure_after_r2SCAN": {"cell_angstrom": [10.5, 10.5, 29.0], "elements": "Si O O O O O Si O O O O O Si Si O Si O O O Si O O O Si O Si Si Si O O Si Si O Si Si Si O O O Si Si O Si O O Si O O O O O Si O Si O O O O Si O Si O Si O O O O O O O O O O O O O O O Hf Hf O O O O O Hf Hf Hf Hf O O O O O O O Hf O Hf Hf O Hf O Hf Hf O O O O O Hf O O O O O O Hf O O O Hf O O Hf Hf O Hf O O Hf O Hf Hf O Hf O O O O O O Hf Hf O O Al Al Al O Al O O O O O Al Po Po O O O O Al O", "tags": "110111110011111110000100100001110110001000001000001010101010001011100111111222121221212111212211212222212221112112122112121111122212212211122211111111111111111111111", "positions_angstrom": [[9.877, 3.38, 11.039], [5.882, 7.823, 11.879], [5.498, 1.942, 7.918], [8.325, 7.26, 13.179], [2.444, 3.861, 13.57], [3.74, 7.717, 10.091], [3.355, 6.198, 9.731], [0.398, 3.811, 15.138], [8.62, 5.064, 6.818], [3.021, 6.167, 8.124], [2.861, 5.175, 15.817], [8.276, 3.072, 11.171], [4.975, 8.518, 10.739], [6.951, 2.393, 11.829], [10.132, 6.982, 11.405], [4.773, 9.241, 15.479], [4.624, 5.336, 10.303], [2.45, 4.68, 5.915], [6.457, 4.384, 8.147], [3.416, 8.642, 6.379], [3.221, 0.674, 7.558], [8.182, 6.002, 9.365], [1.993, 8.897, 7.175], [6.089, 3.212, 7.095], [9.375, 0.198, 14.664], [8.752, 9.887, 7.44], [2.376, 6.126, 6.609], [6.188, 8.374, 7.93], [5.011, 3.895, 6.092], [3.851, 1.632, 10.01], [0.402, 10.164, 14.394], [4.593, 0.972, 11.299], [9.232, 0.253, 6.14], [0.53, 6.172, 10.315], [10.816, 9.904, 17.262], [0.744, 7.982, 7.701], [3.233, 3.182, 7.91], [9.786, 8.64, 7.612], [0.722, 7.327, 9.186], [7.53, 5.58, 7.934], [8.826, 3.444, 6.719], [0.48, 1.343, 7.758], [0.002, 1.269, 6.198], [3.533, 9.895, 5.348], [2.075, 5.768, 10.629], [3.462, 3.5, 6.311], [7.404, 2.807, 6.248], [4.726, 8.61, 7.312], [8.807, 0.345, 8.759], [3.287, 2.171, 5.404], [6.964, 5.565, 11.851], [3.953, 1.818, 8.459], [10.47, 3.52, 12.552], [2.821, 0.724, 5.951], [0.341, 8.798, 13.57], [9.991, 2.781, 5.791], [6.241, 1.11, 11.131], [9.069, 2.975, 8.261], [5.43, 4.979, 11.664], [6.768, 6.92, 7.512], [9.789, 1.638, 8.818], [0.836, 6.633, 6.771], [0.896, 4.344, 13.667], [7.237, 9.408, 7.266], [7.297, 1.964, 13.349], [10.386, 2.031, 10.268], [10.324, 4.698, 10.203], [3.229, 7.18, 5.698], [1.272, 0.677, 5.437], [2.49, 2.405, 16.47], [5.708, 3.415, 11.7], [6.126, 8.613, 9.53], [6.937, 1.955, 19.645], [9.668, 5.451, 19.774], [9.654, 2.002, 19.804], [10.668, 5.516, 23.353], [2.611, 5.522, 23.392], [8.18, 3.774, 21.584], [5.71, 0.32, 19.037], [1.463, 0.266, 22.973], [1.279, 9.769, 18.602], [10.706, 3.766, 21.396], [2.613, 9.015, 23.392], [10.13, 0.789, 17.733], [5.413, 5.528, 23.334], [10.199, 7.182, 18.762], [4.044, 9.021, 21.858], [10.778, 3.768, 19.225], [3.074, 1.59, 14.367], [6.213, 8.681, 18.684], [5.415, 2.027, 23.336], [1.607, 7.159, 18.841], [10.705, 7.268, 21.396], [5.454, 7.273, 21.375], [1.645, 2.062, 19.282], [4.273, 6.597, 18.25], [9.296, 5.524, 21.88], [4.244, 2.146, 19.626], [9.296, 2.024, 21.88], [1.464, 7.268, 22.974], [8.182, 7.276, 21.584], [6.704, 0.276, 22.968], [5.413, 9.025, 23.332], [8.489, 5.262, 16.763], [1.465, 3.767, 22.975], [2.925, 0.268, 21.574], [5.453, 3.771, 21.379], [4.522, 3.869, 17.698], [6.401, 5.425, 19.807], [7.758, 4.163, 15.15], [6.706, 3.775, 22.967], [9.657, 3.486, 17.603], [7.987, 6.792, 18.106], [7.853, 5.526, 23.397], [5.44, 1.485, 17.409], [2.928, 3.771, 21.577], [10.669, 9.024, 23.352], [6.01, 3.028, 16.149], [6.284, 9.545, 15.981], [2.615, 2.017, 23.392], [9.709, 8.712, 17.2], [6.706, 7.275, 22.964], [10.264, 5.973, 17.082], [4.606, 2.999, 14.753], [3.193, 8.227, 18.43], [6.413, 6.628, 14.171], [4.089, 9.403, 19.74], [4.045, 2.02, 21.86], [7.856, 2.027, 23.402], [8.178, 0.277, 21.586], [5.835, 3.6, 19.316], [7.853, 9.027, 23.398], [4.044, 5.523, 21.86], [7.606, 8.711, 17.135], [2.925, 7.271, 21.573], [9.296, 9.026, 21.878], [8.953, 8.54, 19.791], [3.768, 8.868, 16.689], [7.608, 10.525, 18.165], [5.452, 0.274, 21.379], [10.673, 2.018, 23.348], [10.704, 0.264, 21.393], [7.017, 7.261, 19.782], [8.36, 1.873, 18.117], [5.361, 5.306, 15.59], [1.918, 4.238, 18.175], [3.03, 2.666, 18.239], [10.149, 7.282, 13.186], [3.885, 4.603, 14.407], [4.765, 5.442, 13.08], [0.544, 0.732, 19.482], [7.721, 1.775, 16.094], [3.876, 1.551, 12.569], [4.1, 0.018, 14.785], [1.266, 0.896, 13.808], [7.597, 6.966, 15.724], [1.618, 4.015, 16.412], [8.93, 2.25, 14.553], [7.843, 7.251, 11.083], [5.042, 7.958, 14.502], [7.17, 3.82, 17.75], [1.101, 9.898, 15.873], [4.337, 9.888, 11.186], [4.189, 5.482, 16.966], [0.584, 5.9, 13.609]]}, "run_times": ["melt and quench of 2 cells with the learned potential PET-MAD, 64 runs (165 atoms): 3,810 to 7,407 s each on 4 vCPUs (AMD EPYC).", "r²SCAN relaxation, 127 runs (165 atoms): 298 to 1,766 s each on 16 vCPUs (AMD EPYC, Intel Xeon).", "HSE06 single point, 4 runs (165 atoms): 636 to 881 s each on 16 vCPUs (AMD EPYC, Intel Xeon)."]}